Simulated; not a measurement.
{"formula": "C5H4CuN2O4", "space_group": "P2_1/c", "property": "Bader charges", "method": {"name": "r²SCAN+rVV10, with Bader's analysis of the density", "program": "our DFT code", "known_error": "In our tests on over 100 crystals, our DFT code's and VASP's mean charges of an element differed by 0.01 e in the median, and by about 0.3 e at most, in perchlorates, where our DFT code's match a calculation with all the electrons."}, "notes": ["Sites are numbered by element in the order of the structure's list, and are given only where an element's atoms differ by 0.05 e or more.", "A Bader charge is not an oxidation state: in a salt it's usually smaller, and in an alloy it also counts how the atoms share the space.", "Our own script averages the atoms' charges, and gives any maximum of the density on a bond between two like atoms of a non-metal or metalloid to those atoms.", "The remaining notes are on the crystal's structure and ground state.", "r²SCAN binds monovalent Cu in oxides too weakly against divalent Cu and the metal, by about 0.1 eV for each Cu atom in our test against measurement. So it makes Cu₂O unstable against CuO and Cu, though the real one is stable.", "Without a U, the gap in r²SCAN+rVV10 of a compound with moments on an open d shell can be several times too narrow.", "r²SCAN+rVV10 can choose the wrong magnetic order, or give one to a crystal that really has none."], "structure": {"cell": {"a": 8.263, "b": 9.221, "c": 8.331, "beta": 92.48}, "sites": [["Cu", "4e", 0.1272, 0.239, 0.3967], ["C", "4e", 0.0194, 0.014, 0.0914], ["C", "4e", 0.0845, 0.5323, 0.0115], ["C", "4e", 0.4007, 0.0661, 0.8092], ["C", "4e", 0.4338, 0.5643, 0.6831], ["C", "4e", 0.4797, 0.232, 0.4207], ["O", "4e", 0.0251, 0.0826, 0.8115], ["O", "4e", 0.0915, 0.1279, 0.13], ["O", "4e", 0.0923, 0.6599, 0.0652], ["O", "4e", 0.2024, 0.0449, 0.4768], ["N", "4e", 0.3481, 0.1945, 0.8734], ["N", "4e", 0.3869, 0.6928, 0.6125], ["H", "4e", 0.2716, 0.7322, 0.593], ["H", "4e", 0.3165, 0.5139, 0.2623], ["H", "4e", 0.347, 0.4849, 0.7189], ["H", "4e", 0.4812, 0.1275, 0.4781]], "relaxed_in": "r²SCAN+rVV10", "starting_structure": "a measured one from the Crystallography Open Database"}, "values": {"mean_charges_e": {"Cu": 1.25, "C": 1.07, "O": -1.22, "N": -1.33, "H": 0.23}, "charges_of_unlike_sites_e": {"C1": 1.73, "C2": 1.76, "C3": 0.43, "C4": 0.38, "C5": 1.08, "N1": -1.3, "N2": -1.37, "H1": 0.53, "H2": 0.11, "H3": 0.15, "H4": 0.15}, "mean_basin_volumes_Å3": {"Cu": 9.7, "C": 7.9, "O": 14.8, "N": 14.4, "H": 4.7}}, "ground_state": {"method": "r²SCAN+rVV10", "program": "our DFT code", "energy_above_hull_meV_per_atom": 166, "magnetic_order": "antiferromagnetic"}, "run_times": {"this_property": ["Our DFT code, r²SCAN+rVV10 single point with Bader charges (128 atoms, 36 k-points, spin-polarised): 7.8 min on 16 vCPUs (AMD EPYC)."]}}